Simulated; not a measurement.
{"material": "amorphous SiO₂/largely crystalline HfO₂ with an oxide layer of 50% Al and 50% Ho, at 10.9×10¹⁴ cations/cm²", "family": "thinner and thicker dipole layers between amorphous silica and largely crystalline hafnia", "design": {"dopant": "Al", "codopant": "Ho", "share": 50, "cations": 12}, "added_cations_1e14_per_cm2": {"Al": 5.44, "Ho": 5.44}, "method": "Learned potentials made this structure. NEP89 quenched the two films, and PET-MAD relaxed them, and then, with every mass set to 25 u, melted the middle of the stack at 5000 K, held it at 3200 K for 4.5 ps, cooled it to 1400 K in 9 ps and then to 100 K, and relaxed it. r²SCAN in our DFT code at 500 eV (PAW, Γ point, dipole correction) then relaxed it for up to 12 steps, towards 0.12 eV/Å. Atoms tagged 0 stayed where the potentials put them, and those tagged 2 moved as one body. The undoped stacks' and crystalline oxides' values were calculated beforehand in our DFT code, with the same PAW files. A threshold shift is the vacuum step of a blank, which is the same stack with a layer of HfO₂, less this stack's. The learned potential is poor for open 4f shells, so it melted Y in place of Ho, and only the DFT relaxation tells the two apart. There Ho is trivalent, with its 4f electrons held in the core, so their levels are left out of the gap. The blank's layer has as many cations as this one. What HSE06 adds to the blank is taken from a blank with eight. No cell was tested for whether bonds still join the silica to the hafnia.", "check_against_measurements": "At this dose the method failed its check. With La, Al and Y, mean shifts from the blank were 0.37 V off, where predicting no shift gives 0.29, though the three came out in the measured order. From the stack with no layer, which wasn't the check's zero, they were 0.20 V off. The measured values were interpolated or scaled from other doses, and the other elements and quantities are unchecked at this one. Measured with Al alone, in other stacks: +40 mV for each 10¹⁴/cm² (Suarez-Segovia et al., IEEE Electron Device Letters), and +0.12 V for 0.56 nm of its oxide (Zheng et al., IEEE Transactions on Electron Devices, 2022). No measured shift was compared for Ho.", "limits": "There is no silicon channel, gate metal or fixed charge, and the layer was put at the interface by hand. The potentials have no explicit long-range electrostatics. PET-MAD's energies favour large dipoles more than r²SCAN's do, so it probably exaggerates differences between layers. The slab's free faces can set its gap. The melt's height is fixed by an assumed volume for each oxide, which the added thickness mostly repeats.", "note": "This is one small glass. Its step scatters from glass to glass by 0.6 to 1.2 V, depending on the layer, so only the mean of many is a prediction. A state's shares are as our DFT code divides it among the atoms, and another division would give other shares.", "caution": "Some of these results are doubtful; see the notes after them.", "zero_of_the_shifts": "The blank only adds HfO₂ to HfO₂, which should shift nothing, yet its vacuum step lies 0.41 ± 0.05 V from that of the stack with no layer, for an unknown cause. So the zero of these shifts is unsure by about that much, and those from the blank were mostly more negative than the measured ones. This layer's mean shift is negative from the blank and positive from the stack with no layer, so the calculation doesn't show which way it moves a threshold.", "threshold_shift_of_all_cells_V": {"mean": -0.282, "standard_error": 0.087, "cells": 128, "mean_from_the_stack_with_no_layer": 0.128}, "r2SCAN": {"vacuum_step_hafnia_less_silica_eV": -1.454, "slab_gap_eV": 4.1, "highest_filled_state_shares": {"Si": 0.01, "O": 0.95, "Hf": 0.01, "Al": 0.03, "Ho": 0.01}, "lowest_empty_state_shares": {"Si": 0.0, "O": 0.4, "Hf": 0.6, "Al": 0.0, "Ho": 0.0}, "threshold_shift_V": -0.398, "largest_force_left_eV_per_angstrom": 0.07, "dopants": {"Al": {"effective_coordination_number": 4.06, "oxygen_bond_angstrom": 1.772, "share_of_its_oxygens_on_Si": 0.26, "share_of_its_oxygens_on_Hf": 0.53}, "Ho": {"effective_coordination_number": 5.1, "oxygen_bond_angstrom": 2.232, "share_of_its_oxygens_on_Si": 0.35, "share_of_its_oxygens_on_Hf": 0.52}}, "Si_O_Si_bridges": 43, "oxygens_on_one_Si": 10, "O_O_bonds": 0}, "structure_from_the_learned_potentials": {"cell_angstrom": [10.5, 10.5, 30.0], "elements": "Si O O O O O O Si O Si O O Si O Si Si O O O O O O O Si O Si Si Si O Si O O Si O Si O O O Si Si O O O O O O Si Si O O O O O O Si Si O O O O O Si Si O O O O Si O Si O Si Hf O O Hf O O Hf Hf Hf O O Hf O O Hf O O O O O O Hf Hf O O Hf O O O O O O O O Hf O O Hf O O Hf Hf O O Hf O O O O O O Hf O Hf O O O Hf O O O Hf Hf Hf Hf O O O O O Hf Hf O Al O Al O Ho Al O Ho O O Ho O O Ho Ho O O O Al Al O O O O Al O Ho O O", "tags": "111010101010111010011001010101100011111010010110000111001101001101000001211112221112221121212212111211121112221221221211222121111212212121212222111111111111111111111111111111", "positions_angstrom": [[7.217, 5.586, 12.214], [2.503, 10.074, 11.323], [3.88, 7.618, 10.651], [4.388, 4.452, 6.172], [9.584, 9.146, 18.878], [7.135, 4.186, 6.105], [10.292, 4.052, 11.399], [8.097, 5.47, 6.481], [2.241, 0.081, 17.123], [2.338, 1.19, 5.917], [6.607, 1.14, 9.898], [5.652, 2.505, 7.55], [5.001, 8.284, 9.565], [10.439, 6.778, 11.452], [1.87, 5.806, 14.614], [0.326, 8.301, 8.542], [9.367, 1.63, 10.657], [5.387, 7.601, 8.15], [7.51, 8.94, 7.084], [7.335, 2.079, 12.162], [1.334, 1.89, 11.725], [2.685, 3.723, 7.885], [7.8, 0.941, 7.674], [10.228, 5.403, 12.267], [9.202, 10.196, 5.528], [2.792, 1.201, 11.362], [0.176, 9.542, 5.86], [0.04, 9.707, 13.853], [9.549, 5.746, 5.78], [0.191, 2.565, 10.785], [1.508, 10.228, 14.48], [5.148, 8.707, 5.888], [6.307, 1.23, 8.322], [0.181, 9.492, 7.474], [2.868, 8.915, 10.293], [6.455, 4.463, 13.022], [9.671, 8.488, 9.7], [7.369, 5.67, 10.59], [7.404, 4.814, 9.194], [5.132, 10.328, 6.145], [3.067, 4.766, 14.808], [1.743, 5.409, 5.945], [5.978, 4.854, 8.386], [10.302, 8.349, 14.736], [0.517, 6.892, 7.752], [3.186, 1.787, 9.849], [6.711, 8.483, 12.01], [0.481, 6.482, 6.178], [0.49, 7.967, 5.392], [2.345, 2.781, 5.459], [3.814, 0.568, 5.599], [6.306, 8.609, 10.449], [3.983, 9.524, 9.296], [0.694, 5.327, 13.563], [2.765, 4.144, 6.314], [6.256, 7.944, 6.82], [7.765, 3.347, 9.706], [4.195, 9.094, 15.252], [8.501, 5.274, 8.056], [3.914, 1.427, 12.439], [6.557, 0.323, 5.482], [7.849, 10.387, 6.413], [7.775, 2.02, 10.655], [1.63, 8.38, 9.469], [1.267, 0.123, 5.287], [0.835, 2.737, 9.318], [5.297, 0.058, 7.77], [2.272, 2.344, 8.63], [1.971, 1.234, 7.5], [5.749, 4.013, 6.996], [7.004, 6.656, 6.201], [9.787, 8.283, 11.319], [9.896, 2.172, 24.278], [4.373, 9.614, 19.319], [7.06, 3.98, 20.908], [3.07, 3.878, 19.362], [9.734, 2.73, 18.541], [3.498, 3.92, 24.704], [2.056, 7.419, 23.182], [4.646, 5.668, 24.27], [6.502, 2.269, 16.669], [9.702, 0.561, 20.569], [3.365, 7.781, 17.484], [9.894, 5.671, 24.286], [5.896, 5.67, 22.685], [5.938, 0.418, 24.652], [0.289, 2.235, 20.644], [1.566, 2.079, 19.037], [8.746, 7.422, 24.713], [6.922, 8.974, 18.849], [8.75, 0.428, 24.712], [1.82, 0.398, 20.991], [8.747, 3.919, 24.708], [4.645, 9.166, 24.276], [0.332, 5.689, 20.602], [0.646, 9.164, 22.701], [6.956, 2.276, 18.938], [8.264, 4.078, 19.102], [9.743, 7.42, 20.713], [0.689, 3.922, 24.65], [7.065, 7.409, 21.02], [2.242, 3.672, 17.326], [1.83, 5.627, 19.222], [3.174, 9.168, 22.888], [9.712, 3.923, 20.829], [4.537, 3.987, 20.828], [2.964, 7.296, 19.355], [8.425, 2.172, 22.888], [0.69, 0.421, 24.651], [7.311, 7.421, 23.179], [3.26, 1.935, 15.272], [3.498, 7.419, 24.703], [9.897, 9.17, 24.288], [5.666, 5.696, 20.56], [8.424, 9.173, 22.901], [3.17, 5.669, 22.887], [0.306, 9.173, 20.561], [0.652, 2.17, 22.695], [1.819, 3.83, 21.014], [6.68, 0.417, 20.939], [0.644, 5.674, 22.699], [3.177, 2.168, 22.894], [5.939, 3.926, 24.651], [5.753, 2.296, 20.559], [3.498, 0.417, 24.707], [5.846, 9.031, 20.591], [1.739, 8.998, 19.173], [4.095, 1.933, 19.449], [4.396, 5.482, 18.804], [7.312, 0.422, 23.184], [1.742, 7.394, 21.103], [8.423, 5.672, 22.898], [5.938, 7.416, 24.647], [8.452, 7.444, 18.973], [7.309, 3.922, 23.179], [2.76, 0.317, 19.091], [4.645, 2.169, 24.283], [4.517, 7.385, 20.67], [5.899, 2.176, 22.7], [9.538, 5.638, 18.94], [0.688, 7.421, 24.66], [5.899, 9.165, 22.694], [2.06, 3.919, 23.178], [2.061, 0.418, 23.18], [1.007, 6.222, 15.941], [7.233, 2.992, 13.61], [5.692, 6.687, 16.231], [1.876, 0.992, 15.657], [4.959, 3.79, 16.789], [4.814, 7.251, 14.308], [3.415, 3.534, 15.982], [6.874, 5.861, 18.926], [5.241, 8.936, 17.209], [8.654, 3.13, 14.613], [8.722, 5.65, 12.931], [8.304, 0.397, 18.784], [6.368, 6.938, 12.586], [5.545, 0.565, 16.876], [4.779, 0.542, 14.162], [1.986, 8.459, 15.956], [5.894, 9.29, 13.115], [6.155, 2.14, 14.697], [9.513, 0.387, 14.162], [0.738, 2.764, 17.603], [5.862, 5.303, 17.369], [0.145, 9.289, 12.266], [2.622, 7.178, 14.171], [8.531, 7.334, 17.017], [0.437, 1.963, 16.063], [9.3, 1.677, 15.308], [8.283, 1.21, 16.693], [9.398, 6.476, 15.399], [8.319, 8.458, 11.992], [7.401, 4.197, 17.206]]}, "structure_after_r2SCAN": {"cell_angstrom": [10.5, 10.5, 30.0], "elements": "Si O O O O O O Si O Si O O Si O Si Si O O O O O O O Si O Si Si Si O Si O O Si O Si O O O Si Si O O O O O O Si Si O O O O O O Si Si O O O O O Si Si O O O O Si O Si O Si Hf O O Hf O O Hf Hf Hf O O Hf O O Hf O O O O O O Hf Hf O O Hf O O O O O O O O Hf O O Hf O O Hf Hf O O Hf O O O O O O Hf O Hf O O O Hf O O O Hf Hf Hf Hf O O O O O Hf Hf O Al O Al O Ho Al O Ho O O Ho O O Ho Ho O O O Al Al O O O O Al O Ho O O", "tags": "111010101010111010011001010101100011111010010110000111001101001101000001211112221112221121212212111211121112221221221211222121111212212121212222111111111111111111111111111111", "positions_angstrom": [[7.096, 5.609, 12.139], [2.529, 10.104, 11.328], [3.873, 7.686, 10.666], [4.388, 4.452, 6.172], [9.28, 9.048, 18.571], [7.135, 4.186, 6.105], [10.144, 4.001, 11.29], [8.097, 5.47, 6.481], [2.023, -0.036, 16.872], [2.338, 1.19, 5.917], [6.584, 1.123, 9.893], [5.652, 2.505, 7.55], [4.932, 8.339, 9.506], [10.291, 6.724, 11.321], [1.738, 5.745, 14.423], [0.326, 8.301, 8.542], [9.343, 1.559, 10.586], [5.387, 7.601, 8.15], [7.51, 8.94, 7.084], [7.33, 2.146, 12.091], [1.289, 1.897, 11.689], [2.685, 3.723, 7.885], [7.8, 0.941, 7.674], [10.076, 5.357, 12.135], [9.202, 10.196, 5.528], [2.769, 1.242, 11.351], [0.176, 9.542, 5.86], [-0.149, 9.672, 13.65], [9.549, 5.746, 5.78], [0.141, 2.526, 10.725], [1.31, 10.186, 14.258], [5.148, 8.707, 5.888], [6.307, 1.23, 8.322], [0.181, 9.492, 7.474], [2.815, 8.932, 10.294], [6.3, 4.509, 12.94], [9.556, 8.447, 9.574], [7.34, 5.665, 10.539], [7.405, 4.794, 9.168], [5.132, 10.328, 6.145], [2.901, 4.68, 14.61], [1.743, 5.409, 5.945], [5.978, 4.854, 8.386], [10.137, 8.293, 14.508], [0.517, 6.892, 7.752], [3.184, 1.798, 9.841], [6.625, 8.526, 11.924], [0.481, 6.482, 6.178], [0.49, 7.967, 5.392], [2.345, 2.781, 5.459], [3.814, 0.568, 5.599], [6.224, 8.747, 10.376], [3.816, 9.476, 9.145], [0.538, 5.256, 13.421], [2.765, 4.144, 6.314], [6.256, 7.944, 6.82], [7.771, 3.319, 9.635], [3.953, 9.015, 15.018], [8.501, 5.274, 8.056], [3.89, 1.497, 12.411], [6.557, 0.323, 5.482], [7.849, 10.387, 6.413], [7.771, 2.007, 10.601], [1.519, 8.354, 9.599], [1.267, 0.123, 5.287], [0.815, 2.72, 9.278], [5.297, 0.058, 7.77], [2.272, 2.344, 8.63], [1.971, 1.234, 7.5], [5.749, 4.013, 6.996], [7.004, 6.656, 6.201], [9.673, 8.241, 11.182], [9.497, 2.068, 24.002], [4.097, 9.572, 19.044], [6.702, 3.896, 20.64], [2.749, 3.778, 19.112], [9.465, 2.693, 18.298], [3.099, 3.817, 24.428], [1.656, 7.315, 22.907], [4.247, 5.565, 23.995], [6.257, 2.194, 16.492], [9.358, 0.467, 20.262], [3.085, 7.724, 17.249], [9.495, 5.567, 24.01], [5.497, 5.566, 22.41], [5.539, 0.315, 24.376], [-0.052, 2.144, 20.354], [1.266, 1.968, 18.769], [8.347, 7.318, 24.437], [6.622, 8.868, 18.578], [8.35, 0.324, 24.436], [1.46, 0.3, 20.727], [8.348, 3.816, 24.432], [4.246, 9.062, 24.0], [-0.019, 5.592, 20.329], [0.246, 9.06, 22.425], [6.67, 2.166, 18.7], [7.952, 3.986, 18.86], [9.389, 7.33, 20.418], [0.29, 3.819, 24.375], [6.696, 7.299, 20.768], [1.962, 3.589, 17.077], [1.481, 5.507, 18.954], [2.774, 9.064, 22.613], [9.35, 3.826, 20.586], [4.196, 3.891, 20.566], [2.62, 7.17, 19.076], [8.026, 2.068, 22.613], [0.29, 0.317, 24.375], [6.912, 7.317, 22.903], [3.059, 1.849, 15.099], [3.098, 7.315, 24.427], [9.497, 9.066, 24.012], [5.318, 5.613, 20.288], [8.025, 9.069, 22.626], [2.771, 5.566, 22.611], [-0.033, 9.076, 20.273], [0.253, 2.066, 22.419], [1.462, 3.717, 20.742], [6.349, 0.316, 20.678], [0.245, 5.57, 22.423], [2.777, 2.064, 22.618], [5.54, 3.822, 24.375], [5.422, 2.201, 20.294], [3.099, 0.313, 24.431], [5.519, 8.93, 20.321], [1.429, 8.902, 18.919], [3.786, 1.835, 19.184], [4.049, 5.406, 18.563], [6.913, 0.318, 22.908], [1.378, 7.281, 20.824], [8.024, 5.568, 22.622], [5.538, 7.312, 24.371], [8.152, 7.347, 18.64], [6.91, 3.818, 22.903], [2.449, 0.212, 18.838], [4.245, 2.065, 24.007], [4.166, 7.312, 20.38], [5.499, 2.072, 22.425], [9.214, 5.538, 18.667], [0.289, 7.318, 24.385], [5.5, 9.061, 22.418], [1.661, 3.815, 22.902], [1.662, 0.314, 22.904], [0.885, 6.219, 15.738], [7.084, 3.037, 13.513], [5.393, 6.626, 16.0], [1.664, 0.924, 15.444], [4.69, 3.687, 16.642], [4.639, 7.233, 14.072], [3.181, 3.445, 15.784], [6.545, 5.789, 18.658], [4.947, 8.84, 16.98], [8.514, 3.125, 14.5], [8.597, 5.646, 12.863], [7.972, 0.262, 18.532], [6.247, 6.97, 12.444], [5.32, 0.442, 16.547], [4.658, 0.49, 14.099], [1.816, 8.412, 15.657], [5.822, 9.307, 13.054], [5.978, 2.153, 14.527], [9.283, 0.312, 13.96], [0.456, 2.688, 17.358], [5.591, 5.229, 17.11], [0.048, 9.273, 12.071], [2.474, 7.095, 13.912], [8.263, 7.207, 16.702], [0.21, 1.852, 15.846], [9.074, 1.601, 15.115], [8.042, 1.134, 16.487], [9.306, 6.415, 15.146], [8.229, 8.423, 11.903], [7.123, 4.116, 16.967]]}, "notes_on_the_results": {"known_limit": "Where our DFT code holds a lanthanide's 4f shell in the core, it uses pslibrary's PAW files with an added f projector. That projector was set by agreement with VASP, so a repeat in VASP isn't wholly independent. "}, "run_times": ["melt and quench of 2 cells with the learned potential PET-MAD, 64 runs (174 atoms): 2,247 to 5,195 s each on 4 vCPUs (AMD EPYC, Intel Xeon).", "r²SCAN relaxation in our DFT code, 128 runs (174 atoms): 154 to 872 s each on 16 vCPUs (AMD EPYC, Intel Xeon).", "HSE06 single point in our DFT code, 4 runs (174 atoms): 819 to 1,365 s each on 16 vCPUs (AMD EPYC, Intel Xeon)."]}